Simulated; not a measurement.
{"formula": "YRh4GaSn2", "space_group": "R-3m", "property": "orbital make-up of the electronic states", "method": {"name": "r²SCAN, with Löwdin's projections of the states", "program": "our DFT code", "known_error": "In our tests on 61 crystals, our DFT code and VASP agreed within 0.05 eV on a centre and 1 point on a share nine times in ten, but another choice of orbitals often changes a share by 10 to 60% of itself, and typically moves a centre by 0.1 eV, or by 0.3 for an early metal's d and 0.7 for a metal's p."}, "notes": ["Our DFT code projects the states on free atoms' orbitals, made orthogonal by Löwdin's method, and our own script averages over energy, so counts and shares are approximate.", "A shell's centre is the mean energy of the middle 80% of its filled states, over all its element's atoms, and its marks are the means around their 10% and 90% points. Its count includes its share of the bonds, so a formally empty shell has one too.", "Energies are from the Fermi level, and states are counted down to −12 eV, or −17 for Y 4d, Ga 4s, Ga 4p, Sn 5s and Sn 5p. A shell may have gaps between its marks, so its centre is a mean and needn't be a level. Weight in a distant band can pull a mark far out, and the centre too.", "Densities of states are of both spins, and are converged to about 5%, except beside narrow peaks and in dips. Those at the Fermi level are averaged over about 0.1 eV, so beside a steep edge they take in its tail.", "The rest of the states lies in shells that aren't named, such as most elements' outer s, or in no orbital, as between the atoms. Most metals' empty p shells aren't projected on, so their neighbours' counts and shares take in part of that weight.", "The d shell of Y is wide enough to take in part of the neighbours' states, so its weight in the filled states and at the Fermi level can be too high.", "These states are calculated without spin–orbit coupling, which would split Sn 5p."], "structure": {"cell": {"a": 4.496, "c": 23.403}, "sites": [["Y", "3a", 0, 0, 0], ["Rh", "6c", 0, 0, 0.1319], ["Rh", "6c", 0, 0, 0.3968], ["Ga", "3b", 0, 0, 0.5], ["Sn", "6c", 0, 0, 0.2496]], "relaxed_in": "r²SCAN", "starting_structure": "a calculated one from the Alexandria database"}, "values": {"filled_shells": {"Y 4d": {"electrons_per_atom": 2.0, "centre_eV": -2.89, "lower_mark_eV": -6.7, "upper_mark_eV": -0.6}, "Rh 4d": {"electrons_per_atom": 8.5, "centre_eV": -2.62, "lower_mark_eV": -4.6, "upper_mark_eV": -1.2}, "Ga 4s": {"electrons_per_atom": 1.1, "centre_eV": -7.59, "lower_mark_eV": -9.8, "upper_mark_eV": -4.6}, "Ga 4p": {"electrons_per_atom": 2.0, "centre_eV": -4.35, "lower_mark_eV": -8.6, "upper_mark_eV": -1.5}, "Sn 5s": {"electrons_per_atom": 1.2, "centre_eV": -8.52, "lower_mark_eV": -9.8, "upper_mark_eV": -4.6}, "Sn 5p": {"electrons_per_atom": 2.6, "centre_eV": -3.82, "lower_mark_eV": -6.2, "upper_mark_eV": -0.9}}, "states_at_the_fermi_level_per_eV_per_atom": 0.53, "mean_states_per_eV_per_atom_in_ranges_from_the_fermi_level": {"−1.5 to 0 eV": 0.64, "−0.3 to 0 eV": 0.59, "0 to 0.3 eV": 0.39, "0 to 1.5 eV": 0.5}, "shares_at_the_fermi_level_percent": {"Rh 4d": 56, "Sn 5p": 16, "Y 4d": 10, "Ga 4p": 2, "Sn 5s": 1, "Ga 4s": 1, "the rest": 13}, "states_at_the_fermi_level_per_eV_per_atom_of_its_element": {"Y 4d": 0.41, "Rh 4d": 0.6, "Ga 4s": 0.048, "Ga 4p": 0.09, "Sn 5s": 0.03, "Sn 5p": 0.34}}, "ground_state": {"method": "r²SCAN", "program": "our DFT code", "energy_above_hull_meV_per_atom": 67, "magnetic_order": "none"}, "notes_on_the_results": {"notes": ["Within 1.5 eV of the Fermi level the density of states, per eV and atom and averaged over about 0.1 eV, is highest (1.52) at −1.35 eV. Within 1.5 eV of the Fermi level it is lowest (0.21) at −0.35 eV."]}, "run_times": {"this_property": ["Our DFT code, r²SCAN single point with density of states (8 atoms, 9×9×9 k-mesh, 17×17×17 k-mesh for the density of states): 25 s on 16 vCPUs (AMD EPYC)."]}}